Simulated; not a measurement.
{"formula": "Ba2MgF6", "space_group": "I4/mmm", "property": "Seebeck coefficient against doping and temperature", "of": {"carriers": "electrons"}, "method": {"name": "Boltzmann equation at a constant relaxation time, on r²SCAN's bands with spin–orbit coupling", "program": "The DFT code and BoltzTraP2 26.3.1", "known_error": "In our only tests with gaps over 1 eV in r²SCAN, on three oxides and TiCoSb, whose gaps reach 2.2 eV, it fell short of all 14 measured coefficients, typically by a third. Our checks add no k-points between the lines that a note describes, so a value can occasionally be off by several times what they show, above all where many bands cross near an edge, as in a supercell."}, "notes": ["Each mass is that of one parabolic band with as many electrons and the same conductivity or Seebeck coefficient.", "The values without an axis are for grains of all orientations side by side.", "While one sign of carrier conducts, the coefficient depends on how the relaxation time changes with energy, and not on its length. The second set of values has scattering in proportion to the density of states, which in doped crystals missed measurements by more, nearly always falling short, and sometimes had the wrong sign.", "Doping only moves the Fermi level in the static crystal's bands, which is crude at 10²¹ per cm³. Phonon drag and polarons are left out, and whether the crystal can be so doped or so heated isn't calculated.", "The remaining notes are on the crystal's structure and ground state.", "The gap of a halide in r²SCAN is typically 25 to 35% too narrow, by our tests."], "values": {"net_doping_per_cm3": [1e+18, 1e+19, 1e+20, 1e+21], "seebeck_coefficient_microvolt_per_K": {"300 K": [-444, -251, -91, -29], "600 K": [-536, -339, -158, -55], "900 K": [-594, -396, -209, -79]}, "seebeck_coefficient_with_scattering_by_density_of_states_microvolt_per_K": {"300 K": [-399, -208, -61, -14], "600 K": [-486, -290, -113, -21], "900 K": [-536, -338, -151, -30]}, "seebeck_coefficient_by_axis_microvolt_per_K": {"a": {"300 K": [-445, -252, -92, -30], "600 K": [-538, -342, -161, -58], "900 K": [-598, -401, -214, -84]}, "c": {"300 K": [-442, -248, -87, -20], "600 K": [-527, -330, -146, -34], "900 K": [-575, -378, -187, -47]}}, "conductivity_over_relaxation_time_1e18_per_ohm_m_s": {"300 K": [0.042, 0.42, 4.0, 33], "600 K": [0.04, 0.4, 3.9, 33], "900 K": [0.039, 0.39, 3.8, 32]}, "conductivity_over_relaxation_time_by_axis_1e18_per_ohm_m_s": {"a": {"300 K": [0.048, 0.48, 4.7, 43], "600 K": [0.047, 0.47, 4.7, 43], "900 K": [0.046, 0.46, 4.6, 42]}, "c": {"300 K": [0.029, 0.29, 2.7, 14], "600 K": [0.027, 0.27, 2.5, 14], "900 K": [0.024, 0.24, 2.3, 13]}}, "fermi_level_above_the_conduction_band_bottom_eV": {"300 K": [-0.07, 0.0, 0.11, 0.44], "600 K": [-0.19, -0.07, 0.09, 0.43], "900 K": [-0.34, -0.16, 0.05, 0.42]}, "conductivity_mass_in_electron_masses": {"300 K": [0.68, 0.68, 0.7, 0.84], "600 K": [0.7, 0.7, 0.71, 0.85], "900 K": [0.72, 0.72, 0.74, 0.87]}, "seebeck_mass_in_electron_masses": {"300 K": [0.68, 0.68, 0.69, 0.96], "600 K": [0.7, 0.7, 0.71, 0.93], "900 K": [0.72, 0.73, 0.74, 0.91]}, "highest_power_factor_over_relaxation_time_1e10_W_per_m_K2_s": {"300 K": 3.5, "600 K": null, "900 K": 21}, "doping_at_that_power_factor_per_cm3": {"300 K": 5e+19, "600 K": null, "900 K": 7e+20}, "seebeck_coefficient_at_that_power_factor_microvolt_per_K": {"300 K": -134, "600 K": null, "900 K": -96}, "with_a_coefficient_of_at_least_100_microvolt_per_K": {"highest_power_factor_over_relaxation_time_1e10_W_per_m_K2_s": {"600 K": 10, "900 K": 21}, "doping_at_that_power_factor_per_cm3": {"600 K": 2e+20, "900 K": 6e+20}, "seebeck_coefficient_at_that_power_factor_microvolt_per_K": {"600 K": -123, "900 K": -101}}, "gap_of_these_bands_eV": 7.6}, "structure": {"cell": {"a": 4.034, "c": 16.385}, "sites": [["Ba", "4e", 0, 0, 0.3495], ["Mg", "2a", 0, 0, 0], ["F", "4c", 0, 0.5, 0], ["F", "4d", 0, 0.5, 0.25], ["F", "4e", 0, 0, 0.1174]], "relaxed_in": "r²SCAN", "starting_structure": "a calculated one, made by putting other elements into a structure from the Materials Project or the Crystallography Open Database and relaxing it with the learned potential PET-OMat"}, "ground_state": {"method": "r²SCAN", "program": "dft", "energy_above_hull_meV_per_atom": 7, "magnetic_order": "none"}, "notes_on_the_results": {"notes": ["The bands have a gap of 7.60 eV, against a gap of 7.63 eV without spin–orbit coupling.", "Within 0.3 eV of their bottom, the conduction bands have minima at the zone-boundary point k = (0, 0, 1) (one valley). Here k is in the reciprocal axes of the conventional cell. Valleys with a barrier of under 15 meV between them count as one. Where two bands cross, the interpolation can make the crossing look like a valley.", "The sums count the calculated bands' states within 1.2 eV of the band edges, with BoltzTraP2's limit on the Fermi function's argument (fd._FD_XMAX) set to 60. For the second set, our script finds the mean squared velocity at each energy in bins of 0.005 meV, on up to eight randomly shifted k-meshes.", "BoltzTraP2 interpolated the bands from 386 k-points that symmetry leaves distinct, and misses further points near the edges by about 1 meV. The crystal's lattice planes lie up to 8.2 Å apart, so each k-point near a band edge was put on a line of 16 across the zone, at right angles to those planes. As a check, the sums were repeated with lines of half as many, and with a Fourier series that is smoother from one line to the next, each time with other random shifts. That changes the given tables of Seebeck coefficients and conductivities by 2% or less, with a coefficient's size taken as at least 86 μV/K and at most 500. Any that it changes by over 5%, or doesn't give, is null, as is an axis's coefficient wherever its conductivity is. So is any mass or power factor that rests on one, or itself changes by over 10%, or whose best doping isn't settled.", "The highest power factor is sought among the dopings of 10¹⁷ to 10²¹ per cm³ that give the coefficient the carriers' own sign, and leave the Fermi level within 0.5 eV of the gap. At 900 K its coefficient is under 100 μV/K in size, so the carriers' own conduction of heat would leave a poor thermoelectric."]}, "run_times": {"this_property": ["r²SCAN+SOC single point with band energies, 2 runs (9 atoms, 64 k-points): 9 s (bands at 48 k-points) and 15 s (bands at 127 k-points) on 16 vCPUs (AMD EPYC).", "r²SCAN+SOC single point with band energies (9 atoms, 64 k-points, bands at 7 k-points): 12 s on 4 vCPUs (AMD EPYC).", "r²SCAN+SOC single point with band energies (9 atoms, 64 k-points, bands at 238 k-points): 2.6 min on 4 vCPUs (Intel Xeon).", "BoltzTraP2, band interpolation and Boltzmann transport, 3 runs (9 atoms, 15 bands): from 44 s to 53 s (both of those: 386 irreducible k-points) on 4 vCPUs (AMD EPYC), summing to 2.5 min.", "BoltzTraP2, band interpolation and search for valleys (9 atoms, 15 bands, 154 irreducible k-points): 3 s on 4 vCPUs (Intel Xeon).", "Together these used 28 vCPU-minutes."]}}